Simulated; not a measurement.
{"formula": "K2CdZnCl6", "space_group": "R-3", "property": "electric field gradients and quadrupole couplings", "method": {"name": "r²SCAN+rVV10", "program": "dft", "known_error": "In our tests on 74 crystals, 83 quadrupole couplings of various elements lay typically 10% from the measured ones, and within 25% four times in five, though small ones can be far off."}, "notes": ["The gradients are for atoms at rest. Vzz is the tensor's principal value of largest size. A coupling is the size of eQVzz/h, for the isotope's tabulated quadrupole moment Q (Stone, IAEA, INDC(NDS)-0833, 2021).", "The remaining notes are on the crystal's structure and ground state.", "The gap of a halide in r²SCAN+rVV10 is typically 25 to 35% too narrow, by our tests."], "values": {"sites": {"K": {"Vzz_1e21_V_per_m2": 0.98, "asymmetry": 0.0, "isotope": "39K", "quadrupole_coupling_size_MHz": 1.43, "highest_NQR_line_MHz": 0.713}, "Cd": {"Vzz_1e21_V_per_m2": 1.29, "asymmetry": 0.0}, "Zn": {"Vzz_1e21_V_per_m2": 0.37, "asymmetry": 0.0, "isotope": "67Zn", "quadrupole_coupling_size_MHz": 1.09, "highest_NQR_line_MHz": 0.326}, "Cl": {"Vzz_1e21_V_per_m2": 12.1, "asymmetry": 0.03, "Vzz_axis": "along its bonds to Cd and Zn", "isotope": "35Cl", "quadrupole_coupling_size_MHz": 23.9, "highest_NQR_line_MHz": 12.0}}}, "structure": {"cell": {"a": 7.104, "c": 16.903}, "sites": [["K", "6c", 0, 0, 0.2521], ["Cd", "3a", 0, 0, 0], ["Zn", "3b", 0, 0, 0.5], ["Cl", "18f", 0.0126, 0.4424, 0.2483]], "relaxed_in": "r²SCAN+rVV10", "starting_structure": "a calculated one from the Alexandria database"}, "ground_state": {"method": "r²SCAN+rVV10", "program": "dft", "energy_above_hull_meV_per_atom": 39, "magnetic_order": "none"}, "notes_on_the_results": {"notes": ["Among the atoms of Cl, Vzz lies along 3 different directions.", "By Löwdin's projections, Cl's p orbital along the axis of Vzz holds 1.81 electrons, and the two across it 1.96 each on average. These counts move charge from anions to cations, so they compare only between sites with like neighbours, and to about 0.03 electron. In our tests an imbalance of under 0.2 electron followed the gradient poorly."]}, "run_times": {"this_property": ["r²SCAN+rVV10 single point with electric field gradients (10 atoms, 162 k-points): 10 s on 4 vCPUs (AMD EPYC).", "r²SCAN+rVV10 single point (10 atoms, 162 k-points): 13 s on 4 vCPUs (AMD EPYC).", "Together these used 92 vCPU-seconds."]}}